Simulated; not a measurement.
{"material": "amorphous SiO₂/largely crystalline HfO₂ with an oxide layer of 75% Ca and 25% Ti", "family": "dipole layers between amorphous silica and largely crystalline hafnia", "design": {"dopant": "Ti", "codopant": "Ca", "share": 75}, "added_cations_1e14_per_cm2": {"Ca": 5.44, "Ti": 1.81}, "method": "Learned potentials made this structure. NEP89 quenched the two films, and PET-MAD relaxed them, and then, with every mass set to 25 u, melted the middle of the stack at 5000 K, held it at 3200 K for 4.5 ps, cooled it to 1400 K in 9 ps and then to 100 K, and relaxed it. r²SCAN at 500 eV (PAW, Γ point, dipole correction) then relaxed it for up to 12 steps, towards 0.12 eV/Å. Atoms tagged 0 stayed where the potentials put them, and those tagged 2 moved as one body. The undoped stacks' and crystalline oxides' values were calculated beforehand in the DFT code, with the same PAW files. A threshold shift is the vacuum step of a blank, which is the same stack with a layer of HfO₂, less this stack's.", "check_against_measurements": "This method missed its check: for six elements, differences between mean shifts were 0.32 V off, where 0.25 was allowed and predicting no change gives 0.44. That supports a large change's direction, and not its size. The other quantities are unchecked. No measured shift was compared for Ca. Measured with Ti alone, in other stacks: about +0.25 V for 1 nm of its oxide (Maeng et al., Applied Physics Letters 96, 082905, 2010).", "limits": "There is no silicon channel, gate metal or fixed charge, and the layer was put at the interface by hand. The potentials have no explicit long-range electrostatics. PET-MAD's energies favour large dipoles more than r²SCAN's do, so it probably exaggerates differences between layers. The slab's free faces can set its gap. The melt's height is fixed by an assumed volume for each oxide, which the added thickness mostly repeats.", "note": "This is one small glass. Its step scatters from glass to glass by 0.6 to 1.2 V, depending on the layer, so only the mean of many is a prediction. A state's shares are as the DFT code divides it among the atoms, and another division would give other shares.", "zero_of_the_shifts": "The blank only adds HfO₂ to HfO₂, which should shift nothing, yet its vacuum step lies 0.26 ± 0.05 V from that of the stack with no layer, for an unknown cause. So the zero of these shifts is unsure by about that much, and those from the blank were mostly more negative than the measured ones.", "threshold_shift_of_all_cells_V": {"mean": -0.563, "standard_error": 0.072, "cells": 128, "mean_from_the_stack_with_no_layer": -0.298}, "r2SCAN": {"vacuum_step_hafnia_less_silica_eV": -1.852, "slab_gap_eV": 3.005, "highest_filled_state_shares": {"Si": 0.04, "O": 0.94, "Hf": 0.0, "Ca": 0.01, "Ti": 0.0}, "lowest_empty_state_shares": {"Si": 0.01, "O": 0.24, "Hf": 0.11, "Ca": 0.01, "Ti": 0.63}, "threshold_shift_V": 0.236, "largest_force_left_eV_per_angstrom": 0.082, "dopants": {"Ca": {"effective_coordination_number": 4.98, "oxygen_bond_angstrom": 2.299, "share_of_its_oxygens_on_Si": 0.61, "share_of_its_oxygens_on_Hf": 0.46}, "Ti": {"effective_coordination_number": 3.58, "oxygen_bond_angstrom": 1.835, "share_of_its_oxygens_on_Si": 0.22, "share_of_its_oxygens_on_Hf": 0.67}}, "Si_O_Si_bridges": 41, "oxygens_on_one_Si": 14, "O_O_bonds": 0}, "structure_from_the_learned_potentials": {"cell_angstrom": [10.5, 10.5, 29.0], "elements": "Si O Si O O O O O O Si O O O O Si Si O Si O Si O O O O Si O Si Si O O Si O O Si Si Si O O O Si O Si O O O Si Si Si Si O O O O O O O O O O O Si Si O O Si O O Si O O O O Hf O O O O O O O O O O O Hf Hf Hf O Hf O O O O O Hf Hf O O Hf O Hf O O O Hf O O O O Hf Hf O O Hf O O O O Hf Hf O O Hf Hf O O Hf O O Hf O O O Hf Hf O O O Hf O Hf O Hf O Ca O O Ti Ca O O Ti O Ca O O O Ca O Ca O Ca", "tags": "111010101100101011100001100001100000100110101101111001101110001000011100111121222112111212221112212122221211222122212111211211122111122112212222111111111111111111", "positions_angstrom": [[1.547, 8.888, 15.887], [0.018, 0.629, 10.338], [9.271, 4.245, 13.708], [9.895, 1.526, 6.35], [1.878, 4.701, 12.09], [2.95, 8.216, 5.628], [10.426, 5.142, 14.444], [3.954, 6.67, 9.053], [9.925, 3.5, 12.37], [6.381, 5.118, 13.22], [7.539, 0.433, 5.582], [5.524, 9.154, 5.553], [1.568, 9.573, 11.881], [8.316, 4.594, 7.994], [0.129, 9.638, 11.118], [4.426, 3.384, 8.876], [2.683, 7.156, 11.917], [7.215, 4.524, 9.183], [1.518, 2.548, 10.797], [0.412, 2.685, 6.893], [1.203, 8.597, 7.539], [1.874, 0.763, 8.518], [1.94, 2.366, 6.477], [7.267, 5.951, 9.939], [6.622, 6.992, 10.983], [10.326, 4.081, 6.328], [7.068, 9.426, 6.023], [8.041, 10.284, 8.623], [0.317, 2.795, 8.522], [5.726, 8.073, 10.111], [1.143, 3.261, 12.241], [9.375, 7.399, 7.574], [2.1, 6.208, 7.122], [9.219, 7.242, 5.956], [4.06, 9.236, 6.283], [2.875, 1.327, 7.328], [1.461, 2.436, 13.535], [3.12, 4.274, 8.548], [8.546, 5.795, 5.631], [1.454, 6.128, 11.415], [4.195, 9.089, 12.633], [1.636, 7.568, 6.35], [7.69, 10.295, 10.143], [5.764, 4.244, 8.523], [7.322, 3.376, 10.373], [6.036, 2.813, 11.317], [8.265, 1.59, 6.459], [4.355, 8.195, 9.251], [2.952, 8.78, 11.69], [4.675, 2.934, 10.424], [9.527, 9.776, 12.262], [0.289, 7.352, 5.423], [3.415, 0.221, 6.284], [7.508, 7.912, 11.892], [3.352, 9.07, 10.141], [9.588, 9.929, 8.287], [5.721, 6.168, 12.122], [6.452, 1.404, 11.87], [3.319, 1.76, 15.74], [7.849, 1.303, 8.037], [10.303, 8.498, 8.337], [2.657, 5.803, 8.597], [1.555, 5.996, 9.766], [7.112, 9.356, 7.655], [8.732, 4.411, 6.45], [4.313, 8.902, 7.834], [8.168, 8.371, 5.422], [0.972, 1.686, 9.547], [0.503, 9.951, 15.248], [0.081, 8.461, 9.956], [4.19, 2.051, 7.973], [7.878, 3.098, 5.957], [6.038, 6.537, 19.445], [5.932, 3.697, 12.667], [0.496, 0.159, 19.822], [8.639, 3.197, 14.756], [0.791, 4.201, 23.577], [6.788, 1.364, 18.085], [4.293, 4.201, 23.577], [0.792, 9.45, 23.578], [9.544, 1.792, 21.568], [4.308, 0.51, 19.977], [3.708, 3.829, 17.722], [7.792, 9.449, 23.577], [7.52, 7.517, 16.846], [2.492, 10.368, 19.146], [4.698, 5.045, 16.426], [4.294, 9.45, 23.577], [2.572, 6.971, 19.373], [6.043, 9.767, 21.758], [6.041, 1.794, 21.568], [9.544, 9.766, 21.757], [6.197, 5.825, 17.588], [3.713, 8.655, 19.165], [1.832, 3.66, 18.693], [2.542, 8.299, 23.148], [4.289, 7.01, 23.515], [8.279, 3.584, 17.877], [9.544, 3.05, 23.15], [8.994, 6.297, 17.384], [4.293, 5.635, 22.047], [7.795, 4.2, 23.578], [7.795, 7.008, 23.518], [4.294, 1.76, 23.525], [9.341, 4.912, 18.714], [2.542, 4.519, 21.759], [4.257, 5.82, 19.952], [0.868, 7.406, 15.946], [9.544, 4.514, 21.755], [6.043, 3.049, 23.151], [9.544, 8.299, 23.149], [7.945, 10.339, 19.982], [0.793, 7.008, 23.522], [4.294, 0.388, 22.052], [2.537, 7.045, 21.564], [2.456, 1.708, 18.317], [0.794, 1.759, 23.523], [6.366, 8.344, 18.552], [7.615, 2.361, 16.322], [9.091, 10.099, 16.005], [2.545, 1.797, 21.57], [8.364, 8.295, 15.282], [9.738, 9.075, 19.662], [2.543, 3.051, 23.152], [8.903, 9.068, 17.791], [3.449, 6.664, 17.531], [4.162, 8.572, 16.987], [6.044, 4.517, 21.76], [6.044, 7.043, 21.566], [6.032, 10.418, 19.105], [7.817, 5.707, 19.906], [2.961, 5.465, 15.208], [5.66, 3.141, 16.267], [7.794, 0.385, 22.05], [0.792, 5.636, 22.048], [3.039, 8.659, 15.28], [4.645, 0.012, 17.458], [7.793, 1.758, 23.52], [0.794, 0.387, 22.051], [7.541, 0.588, 15.379], [7.795, 5.634, 22.048], [9.546, 7.042, 21.566], [6.043, 8.3, 23.148], [2.544, 9.771, 21.76], [9.021, 1.718, 19.106], [5.678, 5.445, 14.624], [5.628, 7.825, 15.95], [4.25, 1.979, 17.081], [9.213, 7.651, 13.209], [0.985, 4.377, 17.019], [0.078, 6.619, 11.959], [1.224, 5.617, 15.649], [0.026, 3.265, 19.274], [6.196, 9.769, 11.754], [8.026, 5.268, 13.277], [0.938, 8.163, 19.479], [9.543, 1.354, 16.88], [1.091, 1.825, 15.534], [2.002, 9.493, 17.351], [8.679, 1.346, 11.555], [1.19, 5.469, 19.642], [4.183, 7.177, 13.843]]}, "structure_after_r2SCAN": {"cell_angstrom": [10.5, 10.5, 29.0], "elements": "Si O Si O O O O O O Si O O O O Si Si O Si O Si O O O O Si O Si Si O O Si O O Si Si Si O O O Si O Si O O O Si Si Si Si O O O O O O O O O O O Si Si O O Si O O Si O O O O Hf O O O O O O O O O O O Hf Hf Hf O Hf O O O O O Hf Hf O O Hf O Hf O O O Hf O O O O Hf Hf O O Hf O O O O Hf Hf O O Hf Hf O O Hf O O Hf O O O Hf Hf O O O Hf O Hf O Hf O Ca O O Ti Ca O O Ti O Ca O O O Ca O Ca O Ca", "tags": "111010101100101011100001100001100000100110101101111001101110001000011100111121222112111212221112212122221211222122212111211211122111122112212222111111111111111111", "positions_angstrom": [[1.564, 8.764, 15.752], [0.014, 0.654, 10.338], [9.287, 4.222, 13.555], [9.895, 1.526, 6.35], [1.936, 4.687, 12.047], [2.95, 8.216, 5.628], [10.42, 5.053, 14.38], [3.954, 6.67, 9.053], [9.977, 3.488, 12.237], [6.41, 5.103, 13.113], [7.539, 0.433, 5.582], [5.524, 9.154, 5.553], [1.559, 9.609, 11.887], [8.316, 4.594, 7.994], [0.126, 9.669, 11.108], [4.426, 3.384, 8.876], [2.62, 7.167, 11.901], [7.214, 4.535, 9.172], [1.598, 2.524, 10.763], [0.412, 2.685, 6.893], [1.203, 8.597, 7.539], [1.874, 0.763, 8.518], [1.94, 2.366, 6.477], [7.272, 5.989, 9.878], [6.605, 7.01, 10.919], [10.326, 4.081, 6.328], [7.068, 9.426, 6.023], [8.041, 10.284, 8.623], [0.317, 2.795, 8.522], [5.706, 8.107, 10.087], [1.188, 3.252, 12.178], [9.375, 7.399, 7.574], [2.1, 6.208, 7.122], [9.219, 7.242, 5.956], [4.06, 9.236, 6.283], [2.875, 1.327, 7.328], [1.463, 2.443, 13.492], [3.12, 4.274, 8.548], [8.546, 5.795, 5.631], [1.443, 6.095, 11.379], [4.189, 9.06, 12.577], [1.636, 7.568, 6.35], [7.703, 10.283, 10.147], [5.764, 4.244, 8.523], [7.31, 3.408, 10.384], [6.025, 2.807, 11.299], [8.265, 1.59, 6.459], [4.328, 8.2, 9.242], [2.918, 8.786, 11.664], [4.665, 2.922, 10.418], [9.524, 9.787, 12.259], [0.289, 7.352, 5.423], [3.415, 0.221, 6.284], [7.463, 7.914, 11.868], [3.289, 9.052, 10.11], [9.588, 9.929, 8.287], [5.708, 6.129, 12.018], [6.466, 1.405, 11.848], [3.421, 1.566, 15.523], [7.849, 1.303, 8.037], [10.303, 8.498, 8.337], [2.657, 5.803, 8.597], [1.539, 5.996, 9.74], [7.112, 9.356, 7.655], [8.732, 4.411, 6.45], [4.313, 8.902, 7.834], [8.168, 8.371, 5.422], [0.982, 1.69, 9.532], [0.548, 9.812, 15.055], [0.083, 8.475, 9.965], [4.19, 2.051, 7.973], [7.878, 3.098, 5.957], [6.122, 6.336, 19.264], [5.898, 3.676, 12.655], [0.584, -0.048, 19.634], [8.579, 3.145, 14.523], [0.874, 3.973, 23.387], [6.888, 1.21, 17.876], [4.375, 3.974, 23.388], [0.875, 9.223, 23.388], [9.627, 1.564, 21.378], [4.4, 0.348, 19.808], [3.715, 3.681, 17.501], [7.875, 9.222, 23.387], [7.564, 7.431, 16.708], [2.58, 10.28, 18.967], [4.728, 4.922, 16.255], [4.376, 9.222, 23.388], [2.625, 6.818, 19.208], [6.126, 9.54, 21.568], [6.124, 1.566, 21.378], [9.626, 9.539, 21.567], [6.243, 5.719, 17.382], [3.701, 8.516, 18.993], [1.919, 3.536, 18.593], [2.625, 8.072, 22.958], [4.372, 6.782, 23.325], [8.382, 3.464, 17.641], [9.626, 2.822, 22.96], [9.033, 6.237, 17.293], [4.376, 5.407, 21.858], [7.878, 3.973, 23.388], [7.878, 6.781, 23.328], [4.377, 1.532, 23.335], [9.454, 4.762, 18.5], [2.625, 4.291, 21.569], [4.331, 5.632, 19.762], [0.89, 7.29, 15.858], [9.626, 4.286, 21.565], [6.126, 2.822, 22.961], [9.626, 8.071, 22.959], [8.027, 10.192, 19.802], [0.876, 6.78, 23.332], [4.377, 0.16, 21.862], [2.62, 6.818, 21.374], [2.531, 1.587, 18.123], [0.876, 1.532, 23.334], [6.445, 8.194, 18.47], [7.66, 2.259, 16.096], [9.113, 9.996, 15.758], [2.627, 1.57, 21.38], [8.392, 8.179, 15.128], [9.791, 8.902, 19.443], [2.626, 2.824, 22.962], [8.923, 9.02, 17.583], [3.523, 6.528, 17.369], [4.18, 8.461, 16.827], [6.127, 4.29, 21.57], [6.126, 6.815, 21.376], [6.126, 10.29, 18.93], [7.885, 5.472, 19.721], [2.991, 5.342, 15.065], [5.704, 3.029, 16.099], [7.877, 0.157, 21.86], [0.875, 5.409, 21.858], [3.047, 8.519, 15.136], [4.681, -0.115, 17.335], [7.876, 1.531, 23.33], [0.877, 0.159, 21.861], [7.58, 0.506, 15.123], [7.878, 5.406, 21.858], [9.629, 6.815, 21.376], [6.126, 8.072, 22.958], [2.627, 9.543, 21.571], [9.104, 1.546, 18.868], [5.751, 5.454, 14.531], [5.685, 7.824, 15.817], [4.306, 1.848, 16.883], [9.207, 7.623, 13.078], [0.995, 4.389, 16.995], [0.038, 6.491, 11.914], [1.262, 5.514, 15.54], [0.12, 3.063, 19.074], [6.189, 9.78, 11.763], [8.052, 5.252, 13.113], [0.911, 7.889, 19.225], [9.601, 1.247, 16.624], [1.19, 1.625, 15.415], [2.02, 9.416, 17.19], [8.674, 1.364, 11.542], [1.26, 5.282, 19.577], [4.202, 7.106, 13.711]]}, "run_times": ["melt and quench of 2 cells with the learned potential PET-MAD, 64 runs (162 atoms): 3,599 to 6,695 s each on 4 vCPUs (AMD EPYC, Intel Xeon).", "r²SCAN relaxation, 128 runs (162 atoms): 122 to 796 s each on 16 vCPUs (AMD EPYC, Intel Xeon).", "HSE06 single point, 4 runs (162 atoms): 448 to 781 s each on 16 vCPUs (AMD EPYC, Intel Xeon)."]}